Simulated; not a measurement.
{"formula": "NaCaAlH6", "space_group": "F-43m", "property": "effective masses", "method": {"name": "r²SCAN without spin–orbit coupling or phonons, as the bare bands' conductivity masses, averaged over each edge's carriers at 300 K", "program": "The DFT code and BoltzTraP2 26.3.1", "known_error": "In our tests against HSE06 with spin–orbit coupling, r²SCAN's mean masses were 8% off for the electrons of 12 semiconductors and 13% off for the holes of nine, which were mostly too light."}, "notes": ["The distance to the next band is the least at one k-point, among the states within 0.1 eV of the edge.", "The remaining notes are on the crystal's structure and ground state.", "The gap in r²SCAN is typically 20 to 30% too narrow, by our tests."], "values": {"electron_mass_mₑ": 0.57, "electron_density_of_states_mass_mₑ": 1.2, "effective_density_of_conduction_states_at_300_K_per_cm3": 3.2e+19, "conduction_bottom_at": "X", "distance_to_the_next_conduction_band_eV": 1.5, "hole_mass_mₑ": 0.6, "hole_density_of_states_mass_mₑ": 1.3, "effective_density_of_valence_states_at_300_K_per_cm3": 3.7e+19, "valence_top_at": "X", "distance_to_the_next_valence_band_eV": 2.77}, "structure": {"cell": {"a": 7.141}, "sites": [["Na", "4a", 0, 0, 0], ["Ca", "4b", 0.5, 0.5, 0.5], ["Al", "4c", 0.25, 0.25, 0.25], ["H", "24g", 0.0088, 0.25, 0.25]], "relaxed_in": "r²SCAN", "starting_structure": "a calculated one, made by putting other elements into a structure from the Materials Project or the Crystallography Open Database and relaxing it with the learned potential PET-OMat"}, "ground_state": {"method": "r²SCAN", "program": "dft", "energy_above_hull_meV_per_atom": 20, "magnetic_order": "none"}, "run_times": {"this_property": ["r²SCAN single point with band energies, 4 runs (9 atoms, 5×5×5 k-mesh): from 4 s (bands at 19 k-points) to 8 s (bands at 61 k-points) on 4 vCPUs, summing to 23 s.", "r²SCAN single point with band energies, 2 runs (9 atoms, 5×5×5 k-mesh, bands at 320 k-points): 3 s each on 16 vCPUs (AMD EPYC).", "BoltzTraP2, band interpolation and Boltzmann transport (9 atoms, 2 bands, 152 irreducible k-points): 8 s on 4 vCPUs (AMD EPYC).", "Together these used 3.7 vCPU-minutes."]}}